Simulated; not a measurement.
{"title": "The residual resistivity of amorphous Mo36Si54O10", "composition, at.%": {"Mo": 35.7, "Si": 54.3, "O": 10.0}, "series": ["The residual resistivity of amorphous Mo–Si–O with Mo:Si about 2:3", "The residual resistivity of amorphous Mo–Si–O with about 10 at.% O"], "method": "The Kubo–Greenwood formula, summed by our own script on the levels and velocities of plane-wave PAW DFT in VASP 6.6.1, in r²SCAN, PBEsol and LDA, all on structures that PBEsol relaxed at 520 eV on 2×2×2 k-points. Each method has one self-consistent run on each cell, on 8 other inequivalent k-points, at 400 eV, with a Gaussian smearing of 0.1 eV and the PBE PAW datasets O, Si and Mo. The runs have no spin, and no moments were tried. A periodic cell conducts perfectly by itself, so each one's conductivity, as a mean over directions, was summed with an added scattering rate η of 0.1 to 0.5 eV (a Lorentzian's half width), and fitted to 1/(ρ + aη) + cη. The result is the cells' mean ρ, and the extrapolation is our own. The atoms are at rest, so it leaves out phonons, as well as grain boundaries, surfaces, spin–orbit coupling and localisation beyond the cell.", "structures found by": "Three glasses of 140 atoms in a cube were quenched on the learned potential PET-MAD-XS, which has no spin, with every mass set to 40 u. Each random packing was held at 4200 K for 4 ps, cooled to 1260 K at a fixed volume, in 20 ps, and then further at zero pressure. The learned potential PET-MAD relaxed its atoms, and PBEsol then relaxed those and its volume. That is a far faster quench than any real one, and a deposited film may be less dense, differently ordered, partly crystalline or of several phases.", "our tests": "We haven't tested the size of the glass's cell, or the speed of its quench.", "lab check": "This method missed its lab check on glasses. r²SCAN (or PBEsol, for one with moments) was off by a factor of 1.5 on average, where our limit for passing is 1.35, against the measured resistivities of 14 amorphous alloys of transition metals with Si, Al or N. It was too low for 12 of them, and sevenfold too low for the richest in Si. It also put two of Ti with Si in the wrong order, among three pairs that differ only in composition. All were of two elements, only one had N, and none had Cu, Ru, Rh, Ir, B, C, O or two transition metals.", "doubts": ["In our lab check, glasses with 65% of Si or more came out too low, by up to sevenfold.", "Some of these results are doubtful; see the notes after them."], "results": {"r²SCAN": {"the residual resistivity, in µΩ·cm": 344, "the same from each cell alone, µΩ·cm": [355, 331, 346], "the same from η of 0.2 to 0.6 eV, µΩ·cm": 337, "states at the Fermi level, per eV and atom": 0.4}, "PBEsol": {"the residual resistivity, in µΩ·cm": 318, "the same from each cell alone, µΩ·cm": [323, 305, 325], "the same from η of 0.2 to 0.6 eV, µΩ·cm": 311, "states at the Fermi level, per eV and atom": 0.44}, "LDA": {"the residual resistivity, in µΩ·cm": 315, "the same from each cell alone, µΩ·cm": [319, 302, 322], "the same from η of 0.2 to 0.6 eV, µΩ·cm": 309, "states at the Fermi level, per eV and atom": 0.44}}, "the methods' range, as % of their mean": 9, "each element's rough share of the states at the Fermi level within the atoms' spheres, in r²SCAN, %": {"Mo": 89, "Si": 10, "O": 1}, "the relaxed cells, in PBEsol": {"density, g/cm³": 5.96, "shortest and typical distance from an atom of the first element to the nearest of the second, Å": {"O–O": [2.24, 2.49], "O–Mo": [2.03, 2.94], "O–Si": [1.59, 1.66], "Mo–Mo": [2.4, 2.82], "Mo–Si": [2.33, 2.45], "Si–Si": [2.26, 2.48]}}, "the first cell": {"vectors, Å": [[12.574, 0.0, 0.0], [0.0, 12.574, 0.0], [0.0, 0.0, 12.574]], "atoms, Å": [["O", 12.23, 3.57, 0.39], ["O", 10.85, 2.18, 11.3], ["O", 11.07, 11.4, 2.82], ["O", 0.53, 0.19, 3.51], ["O", 1.66, 4.52, 0.96], ["O", 10.6, 1.77, 1.48], ["O", 0.99, 5.08, 3.23], ["O", 0.1, 2.89, 2.67], ["O", 2.75, 3.17, 3.16], ["O", 11.13, 1.2, 3.81], ["O", 9.66, 3.87, 0.34], ["O", 11.58, 5.54, 1.9], ["O", 8.96, 12.23, 0.4], ["O", 1.09, 3.11, 5.7], ["Si", 9.8, 10.91, 12.25], ["Si", 0.61, 10.43, 0.53], ["Si", 4.1, 3.26, 5.98], ["Si", 4.67, 4.01, 0.76], ["Si", 7.52, 12.1, 1.25], ["Si", 3.5, 7.78, 6.35], ["Si", 10.68, 4.31, 9.76], ["Si", 10.84, 2.73, 0.23], ["Si", 2.95, 6.19, 8.61], ["Si", 3.73, 4.44, 10.98], ["Si", 10.11, 2.33, 4.68], ["Si", 0.18, 5.83, 4.65], ["Si", 6.74, 7.46, 4.07], ["Si", 12.23, 3.85, 6.17], ["Si", 8.8, 1.49, 8.8], ["Si", 3.47, 7.6, 10.51], ["Si", 3.66, 8.56, 3.88], ["Si", 10.0, 10.23, 2.26], ["Si", 7.03, 2.02, 11.74], ["Si", 11.54, 9.14, 4.93], ["Si", 6.46, 8.13, 8.82], ["Si", 0.02, 11.04, 8.03], ["Si", 4.75, 9.84, 6.63], ["Si", 1.42, 10.08, 10.15], ["Si", 12.24, 1.27, 10.78], ["Si", 8.33, 3.16, 6.26], ["Si", 8.68, 11.59, 4.97], ["Si", 11.75, 8.91, 10.36], ["Si", 8.83, 5.68, 3.38], ["Si", 10.28, 10.33, 8.74], ["Si", 1.95, 12.28, 6.59], ["Si", 9.16, 8.78, 4.33], ["Si", 7.0, 6.95, 0.02], ["Si", 2.31, 0.56, 11.2], ["Si", 1.24, 7.25, 7.19], ["Si", 3.77, 8.5, 0.37], ["Si", 10.53, 6.5, 0.89], ["Si", 5.76, 3.27, 9.89], ["Si", 0.53, 7.47, 12.18], ["Si", 9.08, 8.23, 12.1], ["Si", 5.08, 10.42, 3.35], ["Si", 0.73, 10.5, 5.66], ["Si", 10.79, 7.17, 6.05], ["Si", 6.69, 11.13, 11.14], ["Si", 5.35, 4.01, 3.64], ["Si", 3.52, 2.2, 2.02], ["Si", 9.1, 5.01, 11.46], ["Si", 2.07, 12.08, 3.14], ["Si", 0.19, 4.35, 1.86], ["Si", 0.5, 8.62, 2.3], ["Si", 8.19, 3.88, 1.26], ["Si", 2.56, 4.65, 3.86], ["Si", 7.21, 5.83, 7.88], ["Si", 2.88, 10.48, 12.12], ["Si", 0.36, 0.27, 0.43], ["Si", 0.59, 5.2, 10.52], ["Si", 5.34, 0.52, 0.56], ["Si", 9.48, 5.26, 7.72], ["Si", 3.81, 0.83, 5.42], ["Si", 7.15, 9.72, 5.66], ["Si", 2.14, 5.85, 12.52], ["Si", 8.43, 6.84, 5.88], ["Si", 12.04, 1.4, 2.33], ["Si", 9.93, 0.84, 6.49], ["Si", 1.21, 4.22, 8.42], ["Si", 3.81, 1.39, 9.22], ["Si", 3.96, 6.17, 2.13], ["Si", 4.76, 5.55, 6.88], ["Si", 10.23, 7.41, 8.89], ["Si", 8.2, 9.45, 9.9], ["Si", 6.42, 0.91, 7.17], ["Si", 7.34, 9.43, 0.68], ["Si", 7.36, 0.61, 3.45], ["Si", 11.58, 12.13, 4.23], ["Si", 0.07, 2.02, 8.5], ["Si", 4.01, 9.9, 9.23], ["Mo", 8.37, 11.79, 7.49], ["Mo", 10.47, 3.0, 7.68], ["Mo", 6.7, 4.49, 11.91], ["Mo", 8.83, 11.82, 10.12], ["Mo", 8.05, 6.96, 10.26], ["Mo", 11.91, 5.74, 7.95], ["Mo", 6.86, 5.05, 5.32], ["Mo", 1.58, 12.55, 9.04], ["Mo", 5.49, 8.23, 2.09], ["Mo", 1.56, 2.5, 0.14], ["Mo", 10.97, 0.22, 8.7], ["Mo", 2.65, 9.9, 2.04], ["Mo", 4.54, 6.28, 12.43], ["Mo", 4.44, 2.13, 11.63], ["Mo", 8.78, 8.84, 7.33], ["Mo", 5.59, 8.8, 11.02], ["Mo", 6.2, 3.5, 7.48], ["Mo", 11.87, 11.36, 10.91], ["Mo", 6.51, 0.76, 9.61], ["Mo", 4.68, 0.27, 3.08], ["Mo", 8.08, 3.91, 9.37], ["Mo", 11.19, 8.91, 0.52], ["Mo", 5.34, 5.97, 9.55], ["Mo", 11.88, 8.71, 7.51], ["Mo", 1.36, 8.28, 4.87], ["Mo", 6.02, 11.86, 5.4], ["Mo", 6.08, 2.16, 4.98], ["Mo", 11.13, 7.33, 3.41], ["Mo", 8.56, 7.7, 2.02], ["Mo", 11.11, 6.54, 10.99], ["Mo", 1.13, 7.56, 9.67], ["Mo", 10.18, 4.92, 5.33], ["Mo", 2.17, 9.69, 7.59], ["Mo", 6.37, 10.62, 8.49], ["Mo", 4.38, 6.24, 4.42], ["Mo", 2.91, 0.07, 0.85], ["Mo", 1.8, 2.8, 10.34], ["Mo", 6.06, 7.67, 6.51], ["Mo", 4.16, 12.04, 7.68], ["Mo", 4.37, 11.83, 10.69], ["Mo", 8.1, 3.23, 3.68], ["Mo", 2.22, 2.09, 7.16], ["Mo", 6.55, 5.56, 2.15], ["Mo", 7.6, 10.37, 3.06], ["Mo", 2.17, 5.08, 6.21], ["Mo", 3.73, 3.85, 8.48], ["Mo", 6.24, 2.41, 1.81], ["Mo", 3.19, 10.83, 4.98], ["Mo", 5.34, 10.75, 0.77], ["Mo", 10.81, 11.08, 6.27]]}, "notes_on_the_results": {"doubts": ["Above about 300 µΩ·cm, localisation and the functionals' too small gaps matter, so the true value may be far higher.", "Its elements have begun to part, on the scale of the whole cell, so the value may depend on the cell's size."]}, "run_times": ["melting and quenching, on the learned potential PET-MAD-XS, 3 runs (140 atoms): 1,616 to 1,671 s each on 4 vCPUs (AMD EPYC).", "relaxations with the learned potential PET-MAD, and not DFT, 3 runs (140 atoms): 32 to 47 s each on 4 vCPUs (Intel Xeon).", "PBEsol relaxation, in VASP, 9 runs (140 atoms): 189 to 2,283 s each on 32 vCPUs (AMD EPYC, Intel Xeon).", "r²SCAN single point with optical matrix elements, in VASP, 3 runs (140 atoms): 850 to 1,315 s each on 32 vCPUs (AMD EPYC, Intel Xeon).", "PBEsol single point with optical matrix elements, in VASP, 3 runs (140 atoms): 641 to 764 s each on 32 vCPUs (AMD EPYC).", "LDA single point with optical matrix elements, in VASP, 3 runs (140 atoms): 496 to 777 s each on 32 vCPUs (AMD EPYC)."]}